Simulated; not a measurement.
{"formula": "C12H14CuN4O5", "space_group": "C2", "property": "magnetic ordering temperature, exchange couplings and magnons", "method": {"name": "r²SCAN+rVV10 fit to collinear orders' energies, with a classical Monte Carlo", "program": "The DFT code and UppASD 6.0.2", "known_error": "Our tests had too few crystals with such spins to give its error."}, "notes": ["The couplings are from the energies of collinear orders, with the relaxed crystal held. 10 runs were made, in cells of up to 72 atoms. The k-meshes have 18 to 25 points.", "The magnons are from linear spin-wave theory without anisotropy.", "This fit gave KCuF₃ five times its measured temperature, so with spins on Cu its temperatures may be far too high.", "The Curie–Weiss temperature is much rougher than an ordering temperature, and can have the wrong sign where couplings compete.", "A coupling's neighbours are the number of such pairs that an atom of its first site has, on average.", "With the same couplings, quantum spins S would have mean-field and Curie–Weiss temperatures (S + 1)/S times as large as these classical ones.", "The remaining notes are on the crystal's structure and ground state.", "r²SCAN binds monovalent Cu in oxides too weakly against divalent Cu and the metal, by about 0.1 eV for each Cu atom in our test against measurement. So it makes Cu₂O unstable against CuO and Cu, though the real one is stable.", "Without a U, the gap in r²SCAN+rVV10 of a compound with moments on an open d shell can be several times too narrow.", "r²SCAN+rVV10 can choose the wrong magnetic order, or give one to a crystal that really has none."], "caution": "Some of these results are doubtful; see the notes after them.", "structure": {"cell": {"a": 16.596, "b": 6.108, "c": 6.791, "beta": 107.47}, "sites": [["Cu", "2a", 0, 0.0114, 0], ["C", "4c", 0.0052, 0.8362, 0.3897], ["C", "4c", 0.1588, 0.7835, 0.0741], ["C", "4c", 0.1732, 0.1149, 0.2432], ["C", "4c", 0.2029, 0.3912, 0.7129], ["C", "4c", 0.2416, 0.5832, 0.6679], ["C", "4c", 0.2432, 0.7377, 0.156], ["O", "2a", 0, 0.3767, 0], ["O", "4c", 0.0122, 0.012, 0.7129], ["O", "4c", 0.0286, 0.6616, 0.3305], ["N", "4c", 0.1197, 0.3572, 0.6368], ["N", "4c", 0.1228, 0.9699, 0.1138], ["H", "4c", 0.0082, 0.4734, 0.1185], ["H", "4c", 0.0826, 0.4661, 0.5364], ["H", "4c", 0.0916, 0.2222, 0.673], ["H", "4c", 0.1171, 0.6672, 0.972], ["H", "4c", 0.1427, 0.2625, 0.2731], ["H", "4c", 0.2042, 0.7073, 0.5667], ["H", "4c", 0.2319, 0.0846, 0.8814]], "relaxed_in": "r²SCAN+rVV10", "starting_structure": "a measured one from the Crystallography Open Database"}, "values": {"neel_temperature_K": null, "mean_field_temperature_K": 6.4, "curie_weiss_temperature_K": -6.1, "model_keeps_the_order": true, "magnon_bandwidth_meV": 3.4, "fastest_magnon_speed_km_per_s": 3.3, "slowest_magnon_speed_km_per_s": 0.28, "mean_spins_with_what_they_induce_μB": {"Cu": 1.0}, "chief_couplings": [{"pair": "Cu–Cu", "distance_Å": 6.11, "neighbours": 2, "spins": "parallel", "J_meV": 0.02}, {"pair": "Cu–Cu", "distance_Å": 6.79, "neighbours": 2, "spins": "opposed", "J_meV": -0.81}, {"pair": "Cu–Cu", "distance_Å": 8.84, "neighbours": 4, "spins": "parallel", "J_meV": 0.0}, {"pair": "Cu–Cu", "distance_Å": 9.13, "neighbours": 4, "spins": "opposed", "J_meV": 0.0}]}, "ground_state": {"method": "r²SCAN+rVV10", "program": "dft", "energy_above_hull_meV_per_atom": 169, "magnetic_order": "antiferromagnetic"}, "notes_on_the_results": {"notes": ["They are fitted to E = −Σ J e·e over pairs of unit vectors, so a positive J favours parallel spins. There are 4 couplings, out to 9.1 Å, which take in those of longer bonds. The fit misses the energies by 0.00 meV per spin, where those energies span 1.7 meV per spin.", "All of one atom's couplings add up to: Cu +1.65 meV. In such a sum each counts as positive where it favours this order. In the model, parallel spins lie 1.6 meV per spin above this order, with the structure held.", "In the model this order is stable against every small turn, so no spiral, canting or other order lies lower.", "In a classical Monte Carlo (UppASD) it orders at 1.1 K, against 6.4 K in mean field. Its couplings of over a twentieth of the strongest join the spins only into chains. The Monte Carlo's figure then rests on what little holds the order together, and on the shape of the sample that was simulated, so it isn't given as a value. Whether and where the real crystal orders would also depend on quantum fluctuations and on the anisotropy, which is left out."]}, "run_times": {"this_property": ["r²SCAN+rVV10 single point, 10 runs (72 atoms, spin-polarised): from 19 s to 38 s (both of those: 18 k-points) on 16 vCPUs (AMD EPYC), summing to 4.8 min.", "UppASD, classical Heisenberg Monte Carlo temperature scan with the model's ground state and spin waves (2 spins and 12 couplings per cell, supercells of some thousands of spins): 38 s on 16 vCPUs (AMD EPYC).", "Together these used 87 vCPU-minutes."]}}